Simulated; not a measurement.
{"formula": "LaGaSb2", "space_group": "P6/mmm", "property": "electric field gradients and quadrupole couplings", "method": {"name": "r²SCAN+rVV10", "program": "dft", "known_error": "In our tests on 74 crystals, 83 quadrupole couplings of various elements lay typically 10% from the measured ones, and within 25% four times in five, though small ones can be far off."}, "notes": ["The gradients are for atoms at rest. Vzz is the tensor's principal value of largest size. A coupling is the size of eQVzz/h, for the isotope's tabulated quadrupole moment Q (Stone, IAEA, INDC(NDS)-0833, 2021). A site's number counts its element's sites in the structure's order.", "Spin–orbit coupling is left out, which can move the gradients at and beside Sb. In our tests it moved some heavy elements' by next to nothing, and Bi's in Bi₂Se₃ by over half."], "caution": "Some of these results are doubtful; see the notes after them.", "values": {"sites": {"La": {"Vzz_1e21_V_per_m2": 2.71, "asymmetry": 0.65, "isotope": "139La", "quadrupole_coupling_size_MHz": 13.5, "highest_NQR_line_MHz": 2.76}, "Ga": {"Vzz_1e21_V_per_m2": -10.8, "asymmetry": 0.62, "isotope": "69Ga", "quadrupole_coupling_size_MHz": 44.5, "highest_NQR_line_MHz": 23.6}, "Sb1": {"Vzz_1e21_V_per_m2": 10.7, "asymmetry": 0.0, "Vzz_axis": "along c", "isotope": "121Sb", "quadrupole_coupling_size_MHz": 140, "highest_NQR_line_MHz": 42.0}, "Sb2": {"Vzz_1e21_V_per_m2": 0.72, "asymmetry": 0.0, "Vzz_axis": "along c", "isotope": "121Sb", "quadrupole_coupling_size_MHz": 9.44, "highest_NQR_line_MHz": 2.83}, "Sb3": {"Vzz_1e21_V_per_m2": -48.5, "asymmetry": 0.36, "Vzz_axis": "at right angles to c", "isotope": "121Sb", "quadrupole_coupling_size_MHz": 637, "highest_NQR_line_MHz": 187}, "Sb4": {"Vzz_1e21_V_per_m2": -35.4, "asymmetry": 0.31, "Vzz_axis": "at right angles to c", "isotope": "121Sb", "quadrupole_coupling_size_MHz": 465, "highest_NQR_line_MHz": 137}}}, "structure": {"cell": {"a": 13.395, "c": 4.217}, "sites": [["La", "6l", 0.2263, 0.4526, 0], ["Ga", "6j", 0.1839, 0, 0], ["Sb", "1b", 0, 0, 0.5], ["Sb", "2d", "1/3", "2/3", 0.5], ["Sb", "3f", 0.5, 0, 0], ["Sb", "6k", 0.329, 0, 0.5]], "relaxed_in": "r²SCAN+rVV10", "starting_structure": "a guess, made by putting other elements into another crystal's structure, and relaxing or resizing it with learned potentials"}, "ground_state": {"method": "r²SCAN+rVV10", "program": "dft", "energy_above_hull_meV_per_atom": 37, "magnetic_order": "none"}, "notes_on_the_results": {"notes": ["At Sb2, a coarser mesh of k-points changes the gradient by 24%.", "By Löwdin's projections, Sb1's p orbital along the axis of Vzz holds 0.90 electrons, and the two across it 1.02 each on average; Sb3's p orbital along the axis of Vzz holds 1.40 electrons, and the two across it 0.96 each on average; Sb4's p orbital along the axis of Vzz holds 1.38 electrons, and the two across it 1.04 each on average. These counts move charge from anions to cations, so they compare only between sites with like neighbours, and to about 0.03 electron. In our tests such counts followed large changes of a gradient, but not always those of about 10%.", "At La and Ga, a coarser mesh of k-points may change the gradient by up to a quarter, or by 0.04 × 10²¹ V/m² where it is small."]}, "run_times": {"this_property": ["r²SCAN+rVV10 single point with electric field gradients, 2 runs (24 atoms): 26 s (375 k-points) and 45 s (192 k-points) on 16 vCPUs.", "r²SCAN+rVV10 single point (24 atoms, 192 k-points): 34 s on 16 vCPUs (Intel Xeon).", "Together these used 28 vCPU-minutes."]}}